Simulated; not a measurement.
{"formula": "AgInTe2", "space_group": "I-42d", "property": "point defect", "of": {"defect": "interstitial H"}, "method": {"name": "HSE06 supercell at one k-point, with the atoms held where r²SCAN+rVV10 left them after a search in PBEsol, and corrected for its size", "program": "VASP 6.6.1, with our DFT code for the band gap and the permittivities, and pydefect 0.10.1 for the correction", "known_error": "Hydrogen's levels were 0.09 eV from measured ones on average in eight semiconductors."}, "notes": ["Charges from +1 to −1 were calculated, in a supercell of 48 atoms whose images lie 12.1 Å apart. There, at one mean-value k-point, away from Γ, VASP relaxed eleven defect structures with PBEsol, and then, with r²SCAN+rVV10, the best at each charge that the defect held. A relaxation stops, often at its first step in the second functional, once it is predicted to gain under 4 meV more in the first or 8 meV in the second, and that gain is counted. One that runs out of steps may have up to 50 meV left. The size correction (after Kumagai and Oba) uses a static permittivity of 11.9 to 12.6 by axis.", "Only its likeliest places were calculated, so a lower one may have been missed. Only the nearest neighbours are listed, so longer bonds may be left out.", "The remaining notes are on the crystal's structure and ground state.", "r²SCAN+rVV10 puts Cu's and Ag's filled d levels too high, so such a compound's gap is typically 0.6 to 1.1 eV too narrow, and can close.", "With spin–orbit coupling a gap in r²SCAN+rVV10 is usually too narrow, so it needn't be nearer the real one than the gap without."], "caution": "Some of these results are doubtful; see the notes after them.", "values": {"host_band_gap_eV": 0.99, "stable_charges": [1, -1], "further_charges_may_be_stable": true, "transition_levels": [{"charges": "+1/-1", "above_valence_band_eV": 0.88, "below_conduction_band_eV": 0.11}]}, "structure": {"cell": {"a": 6.476, "c": 12.758}, "sites": [["Ag", "4a", 0, 0, 0], ["In", "4b", 0, 0, 0.5], ["Te", "8d", 0.2457, 0.25, 0.125]], "relaxed_in": "r²SCAN+rVV10", "starting_structure": "a measured one from the Crystallography Open Database"}, "ground_state": {"method": "r²SCAN+rVV10", "program": "our DFT code", "energy_above_hull_meV_per_atom": 0, "magnetic_order": "none"}, "notes_on_the_results": {"notes": ["VASP then ran HSE06 on two of the defect's structures and on the perfect cell, with the atoms held. Those are the states that were stable in r²SCAN or might become so, and the hybrid hasn't tested any other charge. The valence-band top is the perfect cell's highest level, moved by r²SCAN's step from its k-point to the true top, and the gap of 1.0 eV is HSE06's by our DFT code. These values leave out spin–orbit coupling, which narrows the ground state's gap by 0.19 eV.", "As the Fermi level rises through the gap, the defect's charge goes from +1 to −1. (+1/−1) lies 0.88 eV above the valence-band top and 0.11 eV below the conduction-band bottom. It takes more than one electron at once, but there the charge 0 lies 0.10 eV higher by a hydrogen-like estimate, so near that a negative U isn't shown.", "Counting from the valence-band top, the study from r²SCAN+rVV10's energies, in the same gap, has (+1/−1) at 0.75 eV.", "At a charge of +1, it has 1 Te at 1.75 Å and 1 Ag at 1.96 Å. At a charge of −1, it has 2 In at 1.93 to 1.99 Å.", "The level (+1/−1) lies so near the conduction-band bottom that the charge −1 may not be stable."]}, "run_times": {"this_property": ["Our DFT code, r²SCAN single point, 2 runs (8 atoms): 7 s (32 k-points) and 9 s (147 k-points) on 4 vCPUs (Intel Xeon 6975P-C).", "Our DFT code, r²SCAN single point with band energies, 3 runs (8 atoms): from 8 s (5×5×5 k-mesh, bands at 3 k-points) to 17 s (5×5×5 k-mesh, bands at 61 k-points) on 4 vCPUs, summing to 37 s.", "Our DFT code, HSE06 single point, 2 runs (8 atoms, 75 k-points): 43 to 45 s each on 16 vCPUs (AMD EPYC).", "Our DFT code, r²SCAN DFPT Γ-point phonons, permittivity and Born charges with their ground state (8 atoms, 147 k-points, 147-point k-mesh for the density and further k-points of its own for the field's response): 68 s on 16 vCPUs (AMD EPYC).", "pydefect, finite-size charge corrections, 17 runs: 2 to 3 s each on 4 vCPUs, summing to 41 s.", "Its runs, timed or not, include those on the perfect crystal, and the semilocal search for the defect's structures."]}}